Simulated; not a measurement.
{"formula": "CoTi2O5", "space_group": "Cmcm", "property": "magnetic ordering temperature, exchange couplings and magnons", "method": {"name": "r²SCAN+U (U = 2.3 eV on Co and 1.4 eV on Ti) fit to collinear orders' energies, with a classical Monte Carlo", "program": "The DFT code and UppASD 6.0.2", "known_error": "On oxides and fluorides with a U it was mostly too low, and came within a quarter of the measured ordering temperature for 7 of 9 in our first test but only 1 of 11 in a second, where it gave 0.1 to 2 times the measured one, and it was far too high for a ferromagnetic iodide."}, "notes": ["The couplings are from the energies of collinear orders, with the relaxed crystal held. 14 runs were made, in cells of up to 32 atoms. The k-meshes have 24 to 48 points.", "The Curie–Weiss temperature is much rougher than an ordering temperature, and can have the wrong sign where couplings compete.", "A coupling's neighbours are the number of such pairs that an atom of its first site has, on average.", "With the same couplings, quantum spins S would have mean-field and Curie–Weiss temperatures (S + 1)/S times as large as these classical ones.", "With a U the couplings and magnons may still be too strong. Classical spins order too low, which can hide that in the temperature.", "The remaining notes are on the crystal's structure and ground state.", "In our tests on oxides, the gap in r²SCAN with a U missed measured ones by 0.5 eV on average, and was about as often too wide as too narrow.", "r²SCAN+U can choose the wrong magnetic order, or give one to a crystal that really has none."], "caution": "Some of these results are doubtful; see the notes after them.", "structure": {"cell": {"a": 3.725, "b": 9.754, "c": 10.114}, "sites": [["Co", "4c", 0, 0.1906, 0.25], ["Ti", "8f", 0, 0.1337, 0.5673], ["O", "4c", 0, 0.786, 0.25], ["O", "8f", 0, 0.0466, 0.1114], ["O", "8f", 0, 0.3137, 0.0599]], "relaxed_in": "r²SCAN+U (U = 2.3 eV on Co and 1.4 eV on Ti)", "starting_structure": "a calculated one from the Materials Project"}, "values": {"neel_temperature_K": null, "mean_field_temperature_K": 50, "curie_weiss_temperature_K": -48, "model_keeps_the_order": true, "magnon_bandwidth_meV": 8.9, "fastest_magnon_speed_km_per_s": 4.7, "mean_spins_with_what_they_induce_μB": {"Co": 3.0}, "chief_couplings": [{"pair": "Co–Co", "distance_Å": 3.72, "neighbours": 2, "spins": "opposed", "J_meV": -6.22}, {"pair": "Co–Co", "distance_Å": 5.22, "neighbours": 4, "spins": "half opposed", "J_meV": 0.19}, {"pair": "Co–Co", "distance_Å": 5.51, "neighbours": 4, "spins": "half opposed", "J_meV": 0.0}, {"pair": "Co–Co", "distance_Å": 6.28, "neighbours": 2, "spins": "opposed", "J_meV": -0.3}, {"pair": "Co–Co", "distance_Å": 7.3, "neighbours": 4, "spins": "parallel", "J_meV": -0.02}]}, "ground_state": {"method": "r²SCAN+U", "program": "dft", "energy_above_hull_meV_per_atom": 0, "magnetic_order": "antiferromagnetic"}, "notes_on_the_results": {"notes": ["They are fitted to E = −Σ J e·e over pairs of unit vectors, so a positive J favours parallel spins. There are 5 couplings, out to 7.3 Å, which take in those of longer bonds. The fit misses the energies by 0.00 meV per spin, where those energies span 13 meV per spin.", "All of one atom's couplings add up to: Co +13.0 meV. In such a sum each counts as positive where it favours this order. In the model, parallel spins lie 13 meV per spin above this order, with the structure held.", "In the model this order is stable against every small turn, so no spiral, canting or other order lies lower.", "In a classical Monte Carlo (UppASD) it orders at 6.2 K, against 50 K in mean field. In one direction the order has next to no stiffness, so the Monte Carlo's figure depends much on the shape of the sample that was simulated, and isn't given as a value.", "The magnons are from linear spin-wave theory without anisotropy. The long waves' speed in the slowest direction couldn't be settled."]}, "run_times": {"this_property": ["r²SCAN+U single point, 7 runs (32 atoms, spin-polarised): from 10 s (24 k-points) to 21 s (36 k-points) on 16 vCPUs (AMD EPYC), summing to 1.8 min.", "r²SCAN+U single point, 7 runs (spin-polarised): from 14 s (16 atoms, 48 k-points) to 36 s (32 atoms, 24 k-points) on 4 vCPUs (AMD EPYC), summing to 3.3 min.", "UppASD, classical Heisenberg Monte Carlo temperature scan with the model's ground state and spin waves (4 spins and 32 couplings per cell, supercells of some thousands of spins): 39 s on 16 vCPUs (AMD EPYC).", "Together these used 52 vCPU-minutes."]}}